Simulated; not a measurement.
{"formula": "Ba3Ni4In4", "space_group": "I-43m", "property": "electric field gradients and quadrupole couplings", "method": {"name": "r²SCAN", "program": "our DFT code", "known_error": "In our tests on 74 crystals, 83 quadrupole couplings of various elements lay typically 10% from the measured ones, and within 25% four times in five, though small ones can be far off."}, "notes": ["The gradients are for atoms at rest. Vzz is the tensor's principal value of largest size. A coupling is the size of eQVzz/h, for the isotope's tabulated quadrupole moment Q (Stone, IAEA, INDC(NDS)-0833, 2021).", "Spin–orbit coupling is left out, which can move the gradients at and beside In. In our tests it moved some heavy elements' by next to nothing, and Bi's in Bi₂Se₃ by over half.", "The gradient at Ni is less sure than the known error says. In our repeats of gradients over 0.3 × 10²¹ V/m² that passed our other checks, our DFT code's and VASP's sizes differed by over a quarter at 17 of 48 sites of Ni and 12 of 44 of Ir, against 4% of all others."], "caution": "Some of these results are doubtful; see the notes after them.", "values": {"sites": {"Ba": {"Vzz_1e21_V_per_m2": -17.3, "asymmetry": 0.0, "isotope": "137Ba", "quadrupole_coupling_size_MHz": 98.5, "highest_NQR_line_MHz": 49.2}, "Ni": {"Vzz_1e21_V_per_m2": -0.39, "asymmetry": 0.0, "isotope": "61Ni", "quadrupole_coupling_size_MHz": 1.53, "highest_NQR_line_MHz": 0.765}, "In": {"Vzz_1e21_V_per_m2": -18.5, "asymmetry": 0.0, "Vzz_axis": "along ⟨111⟩ (towards a neighbouring Ni)", "isotope": "115In", "quadrupole_coupling_size_MHz": 345, "highest_NQR_line_MHz": 57.5}}}, "structure": {"cell": {"a": 8.108}, "sites": [["Ba", "6b", 0, 0.5, 0.5], ["Ni", "8c", 0.1088, 0.1088, 0.1088], ["In", "8c", 0.297, 0.297, 0.297]], "relaxed_in": "r²SCAN", "starting_structure": "a calculated one from the Alexandria database"}, "ground_state": {"method": "r²SCAN", "program": "our DFT code", "energy_above_hull_meV_per_atom": 114, "magnetic_order": "none"}, "notes_on_the_results": {"notes": ["Among the atoms of In, Vzz lies along 4 different directions.", "By Löwdin's projections, In's p orbital along the axis of Vzz holds 0.90 electrons, and the two across it 0.66 each on average. These counts move charge from anions to cations, so they compare only between sites with like neighbours, and to about 0.03 electron. In our tests such counts followed large changes of a gradient, but not always those of about 10%.", "At Ba and Ni, a coarser mesh of k-points may change the gradient by up to a quarter, or by 0.04 × 10²¹ V/m² where it is small."]}, "run_times": {"this_property": ["Our DFT code, r²SCAN single point with electric field gradients, 2 runs (11 atoms): 20 s (7×7×7 k-mesh) and 36 s (9×9×9 k-mesh) on 4 vCPUs (AMD EPYC).", "Our DFT code, r²SCAN single point (11 atoms, 7×7×7 k-mesh): 29 s on 4 vCPUs (AMD EPYC).", "Together these used 5.7 vCPU-minutes."]}}